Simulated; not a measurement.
{"formula": "Mg2HgS3", "space_group": "Fdd2", "property": "point defect", "of": {"defect": "N on S's site", "site": ["S", "16b", 0, 0.2455, 0.3684]}, "method": {"name": "HSE06 supercell at one k-point, with the atoms held where r²SCAN left them after a search in PBEsol, and corrected for its size", "program": "VASP 6.6.1, with our DFT code for the band gap and the permittivities, and pydefect 0.10.1 for the correction"}, "notes": ["VASP then ran HSE06 on six of the defect's structures and on the perfect cell, with the atoms held. Those are the states that were stable in r²SCAN or might become so, and the hybrid hasn't tested any other charge. The valence-band top is the perfect cell's highest level, moved by r²SCAN's step from its k-point to the true top, and the gap of 2.7 eV is HSE06's by our DFT code. These values leave out spin–orbit coupling, which hardly changes the ground state's gap.", "Each charge's spin was chosen at a k-point that splits degenerate levels, and in PBEsol unless another came close there, so a higher one may be the true one. Only the nearest neighbours are listed, so longer bonds may be left out.", "The remaining notes are on the crystal's structure and ground state.", "The gap in r²SCAN is typically 20 to 30% too narrow, by our tests."], "caution": "Some of these results are doubtful; see the notes after them.", "values": {"host_band_gap_eV": 2.75, "stable_charges": [3, 2, 1, -1], "transition_levels": [{"charges": "+3/+2", "above_valence_band_eV": 0.25, "below_conduction_band_eV": 2.5}, {"charges": "+2/+1", "above_valence_band_eV": 0.69, "below_conduction_band_eV": 2.06}, {"charges": "+1/-1", "above_valence_band_eV": 0.93, "below_conduction_band_eV": 1.82}]}, "structure": {"cell": {"a": 8.116, "b": 24.353, "c": 11.504}, "sites": [["Mg", "8a", 0, 0, 0], ["Mg", "8a", 0, 0, 0.4986], ["Mg", "16b", 0.0015, 0.1657, 0.4978], ["Hg", "16b", 0.0004, 0.3312, 0.4989], ["S", "16b", 0, 0.2455, 0.3684], ["S", "16b", 0.0102, 0.0811, 0.875], ["S", "16b", 0.0092, 0.4173, 0.8775]], "relaxed_in": "r²SCAN", "starting_structure": "a calculated one from the Alexandria database"}, "ground_state": {"method": "r²SCAN", "program": "our DFT code", "energy_above_hull_meV_per_atom": 34, "magnetic_order": "none"}, "notes_on_the_results": {"notes": ["Charges from +3 to −1 were calculated, in a supercell of 72 atoms whose images lie 11.5 Å apart. There, at one mean-value k-point, away from Γ, VASP relaxed 20 defect structures with PBEsol, and then, with r²SCAN, the best at each charge that the defect held. A relaxation stops, often at its first step in the second functional, once it is predicted to gain under 4 meV more in the first or 8 meV in the second, and that gain is counted. One that runs out of steps may have up to 50 meV left. The size correction (after Kumagai and Oba) uses a static permittivity of 9.1 to 9.9 by axis. Of three sites it is on the one that is lowest at a charge of −1, by 0.01 and 0.13 eV in PBEsol. Its other charges were started only there, and on another site its levels may differ.", "As the Fermi level rises through the gap, the defect's charge goes from +3 to +2, then +1, then −1. (+3/+2) lies 0.25 eV above the valence-band top and 2.50 eV below the conduction-band bottom. (+2/+1) lies 0.69 eV above the valence-band top and 2.06 eV below the conduction-band bottom. (+1/−1) lies 0.93 eV above the valence-band top and 1.82 eV below the conduction-band bottom. It takes more than one electron at once (negative U), and there the charge 0 lies 0.38 eV higher.", "Counting from the valence-band top, the study from r²SCAN's energies, in the same gap, has (+3/+2) at 0.24 eV; (+2/+1) at 0.68 eV; (+1/−1) at 0.79 eV.", "At a charge of −1, it has 3 Mg at 2.03 Å and 1 Hg at 2.18 Å, where S had 3 Mg at 2.45 Å and 1 Hg at 2.57 Å. At a charge of +1, it has 1 S at 1.77 Å and 3 Mg at 2.10 Å, where S had 3 Mg at 2.45 Å and 1 Hg at 2.57 Å (of which 1 Hg is now 4.26 Å away), and lies 1.0 Å off the site, and one S atom has moved 1.4 Å towards the defect's site. At a charge of +2, with one unpaired electron and 86% of the atoms' spin on one S and one N, it has 1 S at 1.68 Å and 3 Mg at 2.15 to 2.20 Å, where S had 3 Mg at 2.45 Å and 1 Hg at 2.57 Å (of which 1 Hg is now 4.18 Å away), and lies 1.0 Å off the site, and one S atom has moved 1.5 Å towards the defect's site. At a charge of +3, with two unpaired electrons and 90% of the atoms' spin on one S and one N, it has 1 S at 1.58 Å and 3 Mg at 2.24 to 2.33 Å, where S had 3 Mg at 2.45 Å and 1 Hg at 2.57 Å (of which 1 Hg is now 4.03 Å away), and lies 0.8 Å off the site, and one S atom has moved 1.8 Å towards the defect's site.", "That near the valence-band top, and at so high a charge, (+3/+2) may not lie in the gap at all, given the error of the correction for the cell's size.", "HSE06 often makes so wide a gap too narrow, by a few tenths of an eV or, in the widest, by over 2 eV, so levels may lie further from one edge or both than is given, and one just inside the true gap may be missed."], "on_the_method": {"known_error": "Only two deep acceptors' levels were checked, which were 0.06 and 0.13 eV deeper than measured."}}, "run_times": {"this_property": ["Our DFT code, r²SCAN single point (24 atoms, 25 k-points): 18 s on 4 vCPUs (AMD EPYC).", "Our DFT code, HSE06 single point (24 atoms, 25 k-points): 1.7 min on 32 vCPUs (AMD EPYC).", "Our DFT code, r²SCAN single point with band energies (24 atoms, 32 k-points, bands at 4 k-points): 32 s on 4 vCPUs (AMD EPYC).", "Our DFT code, r²SCAN DFPT Γ-point phonons, permittivity and Born charges with their ground state (24 atoms, 32 k-points, further k-points of its own for the field's response): 3.4 min on 16 vCPUs (AMD EPYC).", "pydefect, finite-size charge corrections, 32 runs: 2 to 5 s each on 4 vCPUs, summing to 1.7 min.", "Its runs, timed or not, include those on the perfect crystal, and the semilocal search for the defect's structures."]}}